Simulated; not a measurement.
{"formula": "LaAsSe3", "space_group": "Pnma", "property": "orbital make-up of the electronic states", "method": {"name": "r²SCAN, with Löwdin's projections of the states", "program": "our DFT code", "known_error": "In our tests on 61 crystals, our DFT code and VASP agreed within 0.05 eV on a centre and 1 point on a share nine times in ten, but another choice of orbitals often changes a share by 10 to 60% of itself, and typically moves a centre by 0.1 eV, or by 0.3 for an early metal's d and 0.7 for a metal's p."}, "notes": ["Our DFT code projects the states on free atoms' orbitals, made orthogonal by Löwdin's method, and our own script averages over energy, so counts and shares are approximate.", "A shell's centre is the mean energy of the middle 80% of its filled states, over all its element's atoms, and its marks are the means around their 10% and 90% points. Its count includes its share of the bonds, so a formally empty shell has one too.", "Energies are from the valence-band top, and states are counted down to −12 eV, or −17 for La 5d, As 4s, As 4p and Se 4p. A shell may have gaps between its marks, so its centre is a mean and needn't be a level. Weight in a distant band can pull a mark far out, and the centre too.", "The shares of the highest filled and the lowest empty state are means over any states that are degenerate with them. Those within 0.3 eV can differ, since a flatter band nearby can outweigh that state.", "The rest of the states lies in shells that aren't named, such as most elements' outer s, or in no orbital, as between the atoms. Most metals' empty p shells aren't projected on, so their neighbours' counts and shares take in part of that weight.", "The d shell of La is wide enough to take in part of the neighbours' states, so its weight in the filled states can be too high.", "The f shell of La is empty in the free atom, so its count is mixed in from other states, and its weight in the filled states depends much on the projection.", "These states are calculated without spin–orbit coupling, which would split Se 4p."], "caution": "The crystal's structure or ground state is in some doubt; see the notes after the results.", "structure": {"cell": {"a": 8.35, "b": 4.171, "c": 14.106}, "sites": [["La", "4c", 0.0956, 0.25, 0.165], ["As", "4c", 0.3455, 0.25, 0.9348], ["Se", "4c", 0.1869, 0.25, 0.7853], ["Se", "4c", 0.3453, 0.25, 0.5043], ["Se", "4c", 0.48, 0.25, 0.1258]], "relaxed_in": "r²SCAN", "starting_structure": "a calculated one from the Alexandria database"}, "values": {"filled_shells": {"La 5d": {"electrons_per_atom": 1.7, "centre_eV": null, "lower_mark_eV": null, "upper_mark_eV": -1.6}, "La 4f": {"electrons_per_atom": 0.2, "centre_eV": -1.94, "lower_mark_eV": -3.9, "upper_mark_eV": -0.5}, "As 4s": {"electrons_per_atom": 1.9, "centre_eV": -10.45, "lower_mark_eV": -14.5, "upper_mark_eV": -1.9}, "As 4p": {"electrons_per_atom": 2.7, "centre_eV": null, "lower_mark_eV": null, "upper_mark_eV": -2.0}, "Se 4p": {"electrons_per_atom": 4.4, "centre_eV": -2.94, "lower_mark_eV": -5.4, "upper_mark_eV": -1.1}}, "shares_within_0.3_eV_of_the_valence_band_top_percent": {"Se 4p": 74, "As 4s": 11, "As 4p": 4, "La 4f": 4, "La 5d": 4, "the rest": 3}, "shares_within_0.3_eV_of_the_conduction_band_bottom_percent": {"As 4p": 47, "La 5d": 20, "Se 4p": 18, "La 4f": 2, "the rest": 12}, "shares_of_the_highest_filled_state_percent": {"Se 4p": 76, "As 4s": 15, "La 4f": 4, "As 4p": 2, "La 5d": 1, "the rest": 2}, "shares_of_the_lowest_empty_state_percent": {"As 4p": 49, "La 5d": 25, "Se 4p": 13, "La 4f": 2, "the rest": 12}}, "ground_state": {"method": "r²SCAN", "program": "our DFT code", "energy_above_hull_meV_per_atom": 78, "magnetic_order": "none"}, "notes_on_the_results": {"notes": ["Part of La 5d lies far down, among the s bands, which pull its lower mark down to −12.0 eV, and can pull its centre too, which comes out at −3.83 eV, so neither is given as a value.", "Part of As 4p lies far down, among the s bands, which pull its lower mark down to −10.7 eV, and can pull its centre too, which comes out at −4.70 eV, so neither is given as a value.", "The remaining notes are on the crystal's structure and ground state.", "In r²SCAN, a gap as narrow as this crystal's is often half the real one, or less."]}, "run_times": {"this_property": ["Our DFT code, r²SCAN single point with density of states (20 atoms, 84 k-points, 364-point k-mesh for the density of states): 73 s on 16 vCPUs (AMD EPYC)."]}}